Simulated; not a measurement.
{"formula": "AgFe(SeO3)2", "space_group": "Pna2_1", "property": "spontaneous polarisation and its reversal", "method": {"name": "r²SCAN+U (U = 2.5 eV on Fe), by the Berry phase along a path from a relaxed non-polar structure, at 0 K", "program": "The DFT code, with our own scripts for that structure, the path, the branch and the barrier", "known_error": "In our tests on 22 ferroelectric phases, the polarisation at 0 K was typically 28% from the one measured at finite temperature and usually too high, by half or more in all five with barriers under 5 meV per atom. At worst it was 6.6 times the measured one in SrBi₂Ta₂O₉ and 3.5 times in Sn₂P₂S₆, or 1.9 and 2.3 times other published values, which we took up only after seeing those misses. No measurement tests the barrier or the field."}, "notes": ["The polarisation is the change from the reference, a non-polar structure halfway to the reversed crystal, on the one branch that the Berry phase follows over 8 points of a path from there to the crystal, which are interpolated and not relaxed. It is the charge that this route carries, and one that moves other atoms, or turns whole molecules, can give another size or the opposite sign.", "The reference was relaxed with its symmetry held, and is given with its own axes, origin and order of sites.", "The reference is the top of the path. Another route could be easier.", "The ideal field comes from the path's steepest slope of the energy against the polarisation, with the whole crystal turning over at once. Real crystals switch at far lower fields, by moving the walls between domains, if they don't break down first.", "The search went on to far references, which take a large shear, or a shift of over 1.2 Å for some atom or 0.56 Å as a root mean square.", "Of six far references that were found, DFT was given only the one that a learned potential, PET-OMat, chose after relaxing each itself. No value here is the potential's.", "References were sought only in the crystal's primitive cell. An antipolar order that needs a larger cell wasn't tried, and could lie far lower, even below the crystal.", "The remaining notes are on the crystal's structure and ground state.", "In our tests on oxides, the gap in r²SCAN with a U missed measured ones by 0.5 eV on average, and was about as often too wide as too narrow.", "r²SCAN+U can choose the wrong magnetic order, or give one to a crystal that really has none."], "values": {"spontaneous_polarisation_μC_per_cm2": 1.1, "switching_barrier_upper_bound_meV_per_atom": 4.4, "polar_well_depth_upper_bound_meV_per_atom": 4.4, "ideal_switching_field_upper_bound_MV_per_cm": 73.2, "its_components_along_the_axes_μC_per_cm2": {"c": 1.1}, "quanta_between_branches_μC_per_cm2": {"c": 21.8}, "shifts_along_the_polarisation_Å": {"Ag": 0.11, "Fe": 0.0, "Se1": 0.04, "Se2": -0.03, "O1": 0.16, "O2": -0.09, "O3": 0.0, "O4": 0.0, "O5": 0.09, "O6": -0.15}, "reference_band_gap_eV": 1.84, "reference_energy_above_the_crystal_meV_per_atom": 4.4, "reference_structure": {"space_group": "P2/c", "cell": {"a": 7.742, "b": 5.32, "c": 13.865, "beta": 90.8}, "sites": [["Ag", "2a", 0, 0, 0], ["Ag", "2f", 0.5, 0.3949, 0.25], ["Fe", "2b", 0.5, 0.5, 0], ["Fe", "2e", 0, 0.0368, 0.25], ["Se", "4g", 0.1795, 0.4683, 0.6485], ["Se", "4g", 0.3253, 0.0163, 0.9004], ["O", "4g", 0.035, 0.224, 0.6458], ["O", "4g", 0.041, 0.2836, 0.1439], ["O", "4g", 0.2476, 0.4616, 0.5331], ["O", "4g", 0.2565, 0.044, 0.2857], ["O", "4g", 0.4371, 0.2881, 0.8838], ["O", "4g", 0.4899, 0.2002, 0.4093]]}}, "structure": {"cell": {"a": 13.939, "b": 5.279, "c": 7.684}, "sites": [["Ag", "4a", 0.1202, 0.1247, 0], ["Fe", "4a", 0.1263, 0.7949, 0.4857], ["Se", "4a", 0.0276, 0.3071, 0.6689], ["Se", "4a", 0.2218, 0.2763, 0.3058], ["O", "4a", 0.0109, 0.5821, 0.5554], ["O", "4a", 0.037, 0.0953, 0.5004], ["O", "4a", 0.0869, 0.7585, 0.2314], ["O", "4a", 0.164, 0.8396, 0.7403], ["O", "4a", 0.2145, 0.4895, 0.4752], ["O", "4a", 0.2396, 1.0012, 0.4145]], "relaxed_in": "r²SCAN+U (U = 2.5 eV on Fe)", "starting_structure": "a measured one from the Crystallography Open Database"}, "ground_state": {"method": "r²SCAN+U", "program": "dft", "energy_above_hull_meV_per_atom": 0, "magnetic_order": "antiferromagnetic"}, "notes_on_the_results": {"notes": ["The shifts of the crystal's sites run from the reference to the crystal, and are measured from the mean of the O atoms. The largest shift in any direction is 0.67 Å, of Ag.", "The path has a gap at every point that was calculated.", "A far one, in space group Pnna, lies 577 meV per atom above the crystal. It gives no polarisation, since its moments aren't the crystal's."]}, "run_times": {"this_property": ["r²SCAN+U relaxation, 3 runs (40 atoms, spin-polarised): from 73 s (18 k-points, 6 steps) to 4.8 min (24 k-points, 17 steps) on 16 vCPUs (Intel Xeon), summing to 8.6 min.", "r²SCAN+U single point, 2 runs (40 atoms, spin-polarised): 1.8 min (56 k-points) and 1.9 min (80 k-points) on 16 vCPUs (Intel Xeon).", "r²SCAN+U single point with band energies, 5 runs (40 atoms, spin-polarised): from 2.3 min (80 k-points, bands at 32 k-points) to 7.0 min (56 k-points, bands at 73 k-points) on 16 vCPUs (Intel Xeon), summing to 18 min.", "r²SCAN+U single point with Berry-phase polarisation, 8 runs (40 atoms, 40 k-points, spin-polarised): 31 s to 2.0 min each on 16 vCPUs, summing to 11 min.", "The learned potential PET-OMat, screening of polarisation-switching paths (40 atoms, 6 paths): 1.9 min on 4 vCPUs (AMD EPYC).", "Together these used 11 vCPU-hours."]}}